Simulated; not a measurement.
{"formula": "Ba(AsF6)2", "space_group": "P1", "property": "spin–orbit splittings at the band edges", "method": {"name": "r²SCAN with spin–orbit coupling", "program": "dft", "known_error": "In our tests on 11 semiconductors with no atom heavier than tellurium, r²SCAN's split-off energies were typically 5% under the measured ones (in Carrier and Wei, arXiv:cond-mat/0403409), while its gaps are usually too narrow, and its spin splittings have had only one test against measurement (Sakano et al., arXiv:1205.3005)."}, "notes": ["The bands, and so the gap, were made self-consistent with spin–orbit coupling, with no atom moved.", "Coordinates of k are in the reciprocal axes of the conventional cell.", "The remaining notes are on the crystal's structure and ground state.", "The gap of a halide in r²SCAN+rVV10 is typically 25 to 35% too narrow, by our tests."], "values": {"r²SCAN_gap_without_the_coupling_eV": 6.45, "r²SCAN_gap_with_the_coupling_eV": 6.45, "valence_top_at": "near k = (−0.04, 0.29, 0.4)", "conduction_bottom_at": "Γ", "valence_spin_splitting_meV": 3, "conduction_spin_splitting_meV": 0, "conduction_spin_splitting_coefficient_α_eV_Å": "under 0.05"}, "structure": {"cell": {"a": 4.907, "b": 5.307, "c": 9.556, "alpha": 76.6, "beta": 74.54, "gamma": 62.52}, "sites": [["Ba", "1a", 0, 0, 0], ["As", "1a", 0.4859, 0.5433, 0.2646], ["As", "1a", 0.9002, 0.6747, 0.7371], ["F", "1a", 0.0508, 0.512, 0.9065], ["F", "1a", 0.1001, 0.8836, 0.7138], ["F", "1a", 0.0845, 0.7476, 0.2861], ["F", "1a", 0.2105, 0.407, 0.652], ["F", "1a", 0.4546, 0.4612, 0.0965], ["F", "1a", 0.4509, 0.2412, 0.3538], ["F", "1a", 0.5191, 0.8523, 0.1496], ["F", "1a", 0.5228, 0.6446, 0.4104], ["F", "1a", 0.5892, 0.9331, 0.8489], ["F", "1a", 0.6913, 0.4653, 0.7942], ["F", "1a", 0.7356, 0.8453, 0.5885], ["F", "1a", 0.8889, 0.3548, 0.2093]], "relaxed_in": "r²SCAN+rVV10", "starting_structure": "a guess, made by putting other elements into another crystal's structure, and relaxing or resizing it with learned potentials"}, "ground_state": {"method": "r²SCAN+rVV10", "program": "dft", "energy_above_hull_meV_per_atom": 0, "magnetic_order": "none"}, "notes_on_the_results": {"notes": ["Without the coupling, neither edge is a threefold level that lies clear of the other bands, so no split-off energy is given.", "Spins at the valence edge: the band's two branches lie 3.5 meV apart. The edge is a valley away from the k-points at which time reversal makes them meet, so it has no linear coefficient.", "Spins at the conduction edge: the band's two branches lie within 1 meV of each other. Near Γ they have no splitting that is linear in k, or one with a coefficient under 0.05 eV Å."]}, "run_times": {"this_property": ["r²SCAN single point (15 atoms, 60 k-points): 22 s on 4 vCPUs (AMD EPYC).", "r²SCAN single point (15 atoms, 192 k-points): 12 s on 16 vCPUs (AMD EPYC).", "r²SCAN single point with band energies, 2 runs (15 atoms, 60 k-points): 9 s (bands at 52 k-points) and 17 s (bands at 176 k-points) on 16 vCPUs (AMD EPYC).", "r²SCAN+SOC single point with band energies (15 atoms, 60 k-points, with a search for the band edges over many further k-points): 71 s on 16 vCPUs (AMD EPYC).", "Together these used 31 vCPU-minutes."]}}